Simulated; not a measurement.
{"material": "amorphous SiO₂/largely crystalline HfO₂ with an oxide layer of 75% Al and 25% Gd", "family": "dipole layers between amorphous silica and largely crystalline hafnia", "design": {"dopant": "Al", "codopant": "Gd", "share": 25}, "added_cations_1e14_per_cm2": {"Al": 5.44, "Gd": 1.81}, "method": "Learned potentials made this structure. NEP89 quenched the two films, and PET-MAD relaxed them, and then, with every mass set to 25 u, melted the middle of the stack at 5000 K, held it at 3200 K for 4.5 ps, cooled it to 1400 K in 9 ps and then to 100 K, and relaxed it. r²SCAN in VASP at 420 eV (PAW, Γ point, dipole correction) then relaxed it for up to 12 steps, towards 0.12 eV/Å. Atoms tagged 0 stayed where the potentials put them, and those tagged 2 moved as one body. A threshold shift is the vacuum step of a blank, which is the same stack with a layer of HfO₂, less this stack's. The learned potential is poor for open 4f shells, so it melted Y in place of Gd, and only the DFT relaxation tells the two apart. There Gd is trivalent, with its 4f electrons held in the core, so their levels are left out of the gap. Our DFT code has no PAW file of Eu, Gd or Yb with 4f in the core, so VASP calculated these cells. The undoped ones are our DFT code's.", "check_against_measurements": "This method missed its check: for six elements, differences between mean shifts were 0.32 V off, where 0.25 was allowed and predicting no change gives 0.44. That supports a large change's direction, and not its size. The other quantities are unchecked. Measured with Al alone, in other stacks: +40 mV for each 10¹⁴/cm² (Suarez-Segovia et al., IEEE Electron Device Letters), and +0.12 V for 0.56 nm of its oxide (Zheng et al., IEEE Transactions on Electron Devices, 2022). Measured with Gd alone, in other stacks: about −0.35 V from a cap of unknown dose, though +0.11 V without the gate's silicon overlayer (Caraveo-Frescas et al., Applied Physics Letters, 2012).", "limits": "There is no silicon channel, gate metal or fixed charge, and the layer was put at the interface by hand. The potentials have no explicit long-range electrostatics. PET-MAD's energies favour large dipoles more than r²SCAN's do, so it probably exaggerates differences between layers. The slab's free faces can set its gap. The melt's height is fixed by an assumed volume for each oxide, which the added thickness mostly repeats.", "note": "This is one small glass. Its step scatters from glass to glass by 0.6 to 1.2 V, depending on the layer, so only the mean of many is a prediction. A state's shares are of its weight inside VASP's PAW spheres, and another division would give other shares.", "zero_of_the_shifts": "The blank only adds HfO₂ to HfO₂, which should shift nothing, yet its vacuum step lies 0.26 ± 0.05 V from that of the stack with no layer, for an unknown cause. So the zero of these shifts is unsure by about that much, and those from the blank were mostly more negative than the measured ones. This layer's mean shift is negative from the blank and positive from the stack with no layer, so the calculation doesn't show which way it moves a threshold.", "threshold_shift_of_all_cells_V": {"mean": -0.094, "standard_error": 0.076, "cells": 127, "mean_from_the_stack_with_no_layer": 0.171}, "r2SCAN": {"vacuum_step_hafnia_less_silica_eV": -1.485, "slab_gap_eV": 4.194, "highest_filled_state_shares": {"Si": 0.0, "O": 0.98, "Hf": 0.01, "Al": 0.01, "Gd": 0.01}, "lowest_empty_state_shares": {"Si": 0.0, "O": 0.15, "Hf": 0.85, "Al": 0.0, "Gd": 0.0}, "threshold_shift_V": -0.023, "largest_force_left_eV_per_angstrom": 0.1, "dopants": {"Al": {"effective_coordination_number": 4.41, "oxygen_bond_angstrom": 1.828, "share_of_its_oxygens_on_Si": 0.46, "share_of_its_oxygens_on_Hf": 0.54}, "Gd": {"effective_coordination_number": 5.14, "oxygen_bond_angstrom": 2.254, "share_of_its_oxygens_on_Si": 0.36, "share_of_its_oxygens_on_Hf": 0.64}}, "Si_O_Si_bridges": 42, "oxygens_on_one_Si": 12, "O_O_bonds": 0}, "structure_from_the_learned_potentials": {"cell_angstrom": [10.5, 10.5, 29.0], "elements": "Si O O O O O O Si O Si O O Si O Si Si O O O O O O O Si O Si Si Si O Si O O Si O Si O O O Si Si O O O O O O Si Si O O O O O O Si Si O O O O O Si Si O O O O Si O Si O Si O Hf Hf O Hf Hf Hf O O Hf Hf O O Hf Hf O Hf O O O O O O O Hf O Hf Hf O O O Hf O O O O O O Hf O O Hf O O O Hf O O O Hf O O O Hf O Hf O O O O O O O Hf Hf O Hf Hf O O O O Al O O O O O O O Al O O Al Al Gd Al Al Gd O O O", "tags": "00010101010100010110011010101001110000010110100111100011001011001011111012222121222122121121212221111221221122111111122222211221112121211221211111111111111111111111", "positions_angstrom": [[4.192, 7.309, 6.429], [10.113, 2.678, 7.105], [5.676, 0.878, 5.307], [3.256, 2.921, 10.866], [7.445, 2.252, 6.813], [5.295, 9.434, 14.597], [2.158, 2.069, 6.584], [3.743, 8.891, 14.596], [2.629, 6.923, 6.202], [0.344, 2.103, 12.452], [1.363, 6.406, 8.53], [0.512, 5.331, 10.981], [7.486, 5.762, 8.764], [6.693, 7.176, 8.651], [5.198, 10.013, 6.126], [8.577, 0.267, 9.932], [8.448, 8.192, 6.563], [7.531, 5.121, 10.214], [7.398, 3.668, 13.644], [10.499, 6.681, 6.162], [5.989, 3.708, 5.44], [4.932, 1.101, 10.423], [2.244, 7.269, 10.872], [3.377, 1.341, 7.38], [0.736, 8.702, 12.476], [1.363, 6.176, 6.902], [8.222, 2.295, 13.823], [5.959, 2.256, 6.19], [2.924, 10.215, 14.934], [1.162, 3.162, 7.266], [6.44, 9.789, 7.148], [8.557, 8.449, 12.274], [0.944, 6.647, 10.075], [9.834, 10.274, 10.828], [8.837, 1.728, 7.41], [5.156, 6.067, 6.07], [8.263, 9.516, 8.966], [6.666, 4.734, 7.81], [5.213, 7.354, 9.267], [0.372, 5.263, 12.616], [4.788, 8.552, 5.523], [5.644, 3.638, 11.266], [5.042, 6.112, 10.309], [4.737, 2.256, 7.29], [7.248, 0.316, 10.802], [1.644, 3.34, 8.821], [6.424, 5.077, 6.216], [5.738, 10.244, 10.739], [7.213, 1.045, 14.006], [0.94, 1.402, 13.822], [0.714, 3.676, 13.088], [8.926, 6.031, 8.08], [8.643, 1.626, 9.018], [3.774, 10.405, 6.796], [4.661, 2.36, 11.454], [9.91, 8.768, 11.494], [4.245, 7.67, 8.027], [7.83, 5.786, 5.715], [5.347, 8.834, 10.022], [1.404, 4.589, 6.579], [1.567, 6.255, 13.217], [2.002, 7.671, 12.441], [8.938, 6.659, 6.57], [8.978, 0.225, 6.798], [9.23, 2.043, 12.469], [2.813, 1.052, 8.877], [10.239, 7.719, 10.262], [2.176, 2.231, 9.895], [1.005, 1.842, 10.998], [6.161, 5.139, 11.106], [7.748, 1.57, 19.908], [8.029, 9.513, 7.356], [1.071, 1.598, 19.274], [9.525, 1.5, 23.266], [4.277, 9.334, 22.165], [0.778, 7.895, 23.689], [6.026, 1.499, 23.266], [6.27, 5.688, 16.253], [9.525, 6.75, 23.265], [4.257, 9.585, 20.111], [2.527, 8.217, 21.872], [7.775, 9.337, 22.168], [2.526, 6.747, 23.262], [4.351, 4.359, 19.886], [0.772, 5.454, 23.632], [0.776, 4.083, 22.163], [9.622, 5.798, 19.582], [7.771, 5.456, 23.638], [0.696, 3.09, 17.994], [0.659, 9.642, 19.996], [7.777, 2.649, 23.692], [0.68, 4.486, 15.855], [6.026, 2.969, 21.877], [9.457, 1.907, 18.036], [7.777, 7.898, 23.693], [4.275, 7.895, 23.691], [7.774, 4.086, 22.166], [3.325, 8.324, 13.077], [7.671, 8.306, 18.473], [5.91, 0.445, 19.477], [7.713, 9.613, 20.036], [2.526, 2.967, 21.871], [4.274, 2.646, 23.691], [2.491, 0.187, 19.604], [7.771, 0.207, 23.641], [9.514, 0.248, 21.681], [9.284, 2.488, 15.037], [0.775, 6.857, 16.449], [0.778, 2.645, 23.69], [2.521, 0.243, 21.68], [2.558, 5.682, 19.546], [6.342, 4.407, 17.954], [2.405, 4.326, 17.924], [2.617, 5.926, 16.215], [2.606, 9.223, 18.212], [3.548, 7.52, 15.447], [7.772, 6.895, 19.9], [0.776, 9.333, 22.164], [9.524, 8.221, 21.877], [6.021, 0.246, 21.681], [0.772, 0.204, 23.633], [4.276, 4.084, 22.164], [2.522, 5.492, 21.679], [9.299, 9.52, 18.112], [4.422, 6.95, 19.864], [6.026, 6.747, 23.265], [6.02, 5.496, 21.679], [6.044, 5.731, 19.608], [4.032, 1.446, 19.175], [5.796, 9.306, 18.237], [4.276, 0.204, 23.636], [7.823, 4.33, 20.031], [6.027, 8.22, 21.877], [3.16, 6.786, 17.889], [9.513, 5.496, 21.68], [7.814, 2.96, 18.482], [9.523, 0.439, 19.532], [9.525, 2.971, 21.877], [2.526, 1.498, 23.264], [0.604, 8.473, 17.716], [4.275, 5.453, 23.635], [0.853, 6.865, 19.395], [4.429, 4.81, 16.083], [0.766, 4.345, 19.983], [1.423, 0.438, 15.342], [6.783, 6.731, 14.67], [9.603, 4.474, 17.986], [9.462, 5.662, 13.226], [6.226, 1.82, 17.926], [0.62, 9.723, 16.257], [6.605, 5.92, 12.433], [8.267, 5.197, 15.762], [9.833, 5.648, 16.517], [6.218, 6.923, 17.771], [5.541, 9.857, 12.281], [0.451, 2.962, 14.959], [4.178, 8.328, 18.687], [6.631, 8.09, 13.02], [5.608, 0.501, 13.648], [7.848, 5.34, 13.846], [4.442, 3.222, 17.925], [4.663, 1.817, 12.964], [1.361, 2.022, 16.271], [9.212, 6.994, 17.783]]}, "structure_after_r2SCAN": {"cell_angstrom": [10.5, 10.5, 29.0], "elements": "Si O O O O O O Si O Si O O Si O Si Si O O O O O O O Si O Si Si Si O Si O O Si O Si O O O Si Si O O O O O O Si Si O O O O O O Si Si O O O O O Si Si O O O O Si O Si O Si O Hf Hf O Hf Hf Hf O O Hf Hf O O Hf Hf O Hf O O O O O O O Hf O Hf Hf O O O Hf O O O O O O Hf O O Hf O O O Hf O O O Hf O O O Hf O Hf O O O O O O O Hf Hf O Hf Hf O O O O Al O O O O O O O Al O O Al Al Gd Al Al Gd O O O", "tags": "00010101010100010110011010101001110000010110100111100011001011001011111012222121222122121121212221111221221122111111122222211221112121211221211111111111111111111111", "positions_angstrom": [[4.192, 7.309, 6.429], [10.113, 2.678, 7.105], [5.676, 0.878, 5.307], [3.201, 2.902, 10.907], [7.445, 2.252, 6.813], [5.254, 9.438, 14.607], [2.158, 2.069, 6.584], [3.697, 8.916, 14.592], [2.629, 6.923, 6.202], [0.295, 2.093, 12.424], [1.363, 6.406, 8.53], [0.496, 5.339, 10.959], [7.486, 5.762, 8.764], [6.693, 7.176, 8.651], [5.198, 10.013, 6.126], [8.552, 0.272, 9.934], [8.448, 8.192, 6.563], [7.524, 5.113, 10.211], [7.359, 3.656, 13.662], [10.499, 6.681, 6.162], [5.989, 3.708, 5.44], [4.883, 1.106, 10.43], [2.231, 7.276, 10.878], [3.377, 1.341, 7.38], [0.676, 8.676, 12.478], [1.363, 6.176, 6.902], [8.188, 2.285, 13.833], [5.959, 2.256, 6.19], [2.907, 10.261, 14.932], [1.162, 3.162, 7.266], [6.44, 9.789, 7.148], [8.499, 8.411, 12.186], [0.94, 6.654, 10.064], [9.805, 10.282, 10.84], [8.837, 1.728, 7.41], [5.156, 6.067, 6.07], [8.263, 9.516, 8.966], [6.666, 4.734, 7.81], [5.213, 7.354, 9.267], [0.345, 5.257, 12.59], [4.788, 8.552, 5.523], [5.607, 3.623, 11.232], [5.04, 6.104, 10.298], [4.737, 2.256, 7.29], [7.208, 0.326, 10.78], [1.644, 3.34, 8.821], [6.424, 5.077, 6.216], [5.699, 10.255, 10.744], [7.18, 1.037, 14.044], [0.904, 1.394, 13.79], [0.676, 3.666, 13.049], [8.926, 6.031, 8.08], [8.643, 1.626, 9.018], [3.774, 10.405, 6.796], [4.623, 2.359, 11.47], [9.876, 8.758, 11.464], [4.245, 7.67, 8.027], [7.83, 5.786, 5.715], [5.34, 8.817, 10.057], [1.404, 4.589, 6.579], [1.538, 6.246, 13.21], [1.965, 7.673, 12.442], [8.938, 6.659, 6.57], [8.978, 0.225, 6.798], [9.18, 2.028, 12.468], [2.813, 1.052, 8.877], [10.244, 7.74, 10.222], [2.152, 2.222, 9.894], [0.954, 1.834, 10.968], [6.146, 5.113, 11.09], [7.702, 1.56, 19.842], [8.029, 9.513, 7.356], [1.058, 1.593, 19.179], [9.484, 1.513, 23.169], [4.236, 9.346, 22.068], [0.738, 7.907, 23.592], [5.985, 1.511, 23.169], [6.236, 5.662, 16.198], [9.484, 6.762, 23.168], [4.21, 9.573, 20.029], [2.486, 8.23, 21.775], [7.734, 9.349, 22.071], [2.486, 6.759, 23.165], [4.309, 4.356, 19.789], [0.732, 5.466, 23.534], [0.735, 4.096, 22.066], [9.572, 5.806, 19.503], [7.73, 5.469, 23.541], [0.65, 3.106, 17.954], [0.624, 9.652, 19.917], [7.736, 2.661, 23.595], [0.645, 4.494, 15.794], [5.986, 2.982, 21.779], [9.424, 1.918, 18.008], [7.736, 7.91, 23.595], [4.234, 7.907, 23.594], [7.734, 4.099, 22.069], [3.276, 8.36, 13.068], [7.629, 8.295, 18.4], [5.872, 0.424, 19.393], [7.673, 9.612, 19.949], [2.485, 2.979, 21.774], [4.233, 2.658, 23.593], [2.458, 0.186, 19.52], [7.73, 0.22, 23.543], [9.473, 0.26, 21.584], [9.268, 2.48, 15.03], [0.736, 6.855, 16.415], [0.738, 2.658, 23.593], [2.481, 0.255, 21.583], [2.522, 5.685, 19.465], [6.3, 4.374, 17.87], [2.342, 4.355, 17.85], [2.564, 5.925, 16.165], [2.559, 9.217, 18.145], [3.452, 7.544, 15.418], [7.722, 6.893, 19.824], [0.736, 9.346, 22.067], [9.484, 8.234, 21.78], [5.98, 0.259, 21.583], [0.732, 0.217, 23.536], [4.235, 4.097, 22.066], [2.482, 5.505, 21.582], [9.259, 9.51, 18.056], [4.393, 6.941, 19.801], [5.985, 6.759, 23.168], [5.979, 5.508, 21.582], [5.996, 5.72, 19.522], [4.009, 1.415, 19.099], [5.753, 9.277, 18.174], [4.236, 0.216, 23.539], [7.775, 4.33, 19.948], [5.986, 8.232, 21.78], [3.123, 6.791, 17.837], [9.473, 5.509, 21.582], [7.765, 2.938, 18.427], [9.479, 0.43, 19.453], [9.485, 2.983, 21.78], [2.485, 1.51, 23.166], [0.559, 8.478, 17.655], [4.235, 5.465, 23.538], [0.806, 6.852, 19.322], [4.378, 4.854, 16.017], [0.718, 4.336, 19.906], [1.379, 0.447, 15.307], [6.74, 6.738, 14.649], [9.571, 4.483, 17.921], [9.428, 5.646, 13.184], [6.21, 1.784, 17.855], [0.576, 9.711, 16.191], [6.579, 5.868, 12.431], [8.242, 5.206, 15.708], [9.803, 5.651, 16.458], [6.195, 6.891, 17.705], [5.49, 9.899, 12.289], [0.434, 2.965, 14.919], [4.121, 8.31, 18.617], [6.566, 8.067, 12.959], [5.578, 0.502, 13.671], [7.822, 5.332, 13.822], [4.374, 3.178, 17.792], [4.649, 1.837, 12.99], [1.333, 2.028, 16.235], [9.168, 6.993, 17.722]]}, "run_times": ["melt and quench of 2 cells with the learned potential PET-MAD, 64 runs (164 atoms): 2,095 to 5,584 s each on 4 vCPUs (AMD EPYC, Intel Xeon).", "r²SCAN relaxation in VASP, 128 runs (164 atoms): 663 to 18,390 s each on 16 vCPUs (AMD EPYC, Intel Xeon).", "HSE06 single point in VASP, 4 runs (164 atoms): 1,049 to 1,639 s each on 16 vCPUs (AMD EPYC, Intel Xeon)."]}